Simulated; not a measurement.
{"formula": "V3Se4", "space_group": "C2/m", "property": "electric field gradients and quadrupole couplings", "method": {"name": "r²SCAN", "program": "dft", "known_error": "In our tests on 74 crystals, none a known magnet or with a U, 83 quadrupole couplings lay typically 10% from the measured ones, but small ones can be far off, and in four salts with nearly degenerate d orbitals Fe's Mössbauer splittings were mostly 1.6 to 3 times too large."}, "notes": ["The gradients are for atoms at rest. Vzz is the tensor's principal value of largest size. A coupling is the size of eQVzz/h, for the isotope's tabulated quadrupole moment Q (Stone, IAEA, INDC(NDS)-0833, 2021). A site's number counts its element's sites in the structure's order.", "The gradients are those of the magnetic state, whose order, uneven filling of the orbitals or slight distortion can give a site a gradient or an asymmetry that the structure's symmetry forbids. Where it makes a site's atoms differ, the largest is given. An NQR line leaves out the hyperfine field of that order, which would split it.", "The remaining notes are on the crystal's structure and ground state.", "r²SCAN can give a metal moments that are too large, or that the real one lacks, and can choose the wrong order.", "r²SCAN's large moments on V made several metals' volumes over 5% too large in our tests."], "caution": "Some of these results are doubtful; see the notes after them.", "values": {"sites": {"V1": {"Vzz_1e21_V_per_m2": 2.05, "asymmetry": 0.68, "Vzz_axis": "at 61° to its shortest bond (to Se)", "isotope": "51V", "quadrupole_coupling_size_MHz": 2.58, "highest_NQR_line_MHz": 0.526}, "V2": {"Vzz_1e21_V_per_m2": -2.7, "asymmetry": 0.14, "Vzz_axis": "towards a neighbouring Se", "isotope": "51V", "quadrupole_coupling_size_MHz": 3.4, "highest_NQR_line_MHz": 0.727}, "Se1": {"Vzz_1e21_V_per_m2": -4.01, "asymmetry": 0.76}, "Se2": {"Vzz_1e21_V_per_m2": -3.84, "asymmetry": 0.25}}}, "structure": {"cell": {"a": 13.31, "b": 3.6, "c": 6.352, "beta": 116.9}, "sites": [["V", "2a", 0, 0, 0], ["V", "4i", 0.2569, 0, 0.2913], ["Se", "4i", 0.1147, 0, 0.448], ["Se", "4i", 0.3647, 0, 0.0259]], "relaxed_in": "r²SCAN", "starting_structure": "a measured one from the Crystallography Open Database"}, "ground_state": {"method": "r²SCAN", "program": "dft", "energy_above_hull_meV_per_atom": 0, "magnetic_order": "antiferromagnetic"}, "notes_on_the_results": {"notes": ["By Löwdin's projections, V1's d orbitals hold 3.75 electrons, and dxy + dx²−y² − (dxz + dyz)/2 − dz² is +0.18, with z along the axis of Vzz; V2's d orbitals hold 3.76 electrons, and dxy + dx²−y² − (dxz + dyz)/2 − dz² is −0.22, with z along the axis of Vzz. These counts move charge from anions to cations, so they compare only between sites with like neighbours, and to about 0.03 electron. A positive imbalance makes Vzz more positive, but uneven p orbitals, which aren't counted, often outweigh it.", "At Se1 and Se2, a coarser mesh of k-points may change the gradient by up to a quarter, or by 0.04 × 10²¹ V/m² where it is small.", "The remaining notes are on the crystal's structure and ground state.", "Its volume ends 6% larger than in the measured structure from which it began, which is beyond the usual error.", "In its magnetic order, a distortion strains the crystal by up to 1.1% and shifts atoms by up to 0.04 Å, which is averaged out in the structure that is given.", "The ground state's bands, in r²SCAN, touch or overlap only slightly, and that functional can close a real gap."]}, "run_times": {"this_property": ["r²SCAN single point with electric field gradients, 2 runs (14 atoms, spin-polarised): 60 s (336 k-points) and 2.3 min (720 k-points) on 16 vCPUs (Intel Xeon).", "r²SCAN single point (14 atoms, 480 k-points, spin-polarised): 73 s on 16 vCPUs (AMD EPYC).", "Together these used 72 vCPU-minutes."]}}